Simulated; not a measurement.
{"property": "capture of carriers at a defect's level", "host": "α-quartz SiO₂", "formula": "SiO2", "space_group": "P3_221", "defect": "Ga on a site of Si next to Mg on a site of Si", "symbol": "Ga_Si–Mg_Si", "level": "(-1/-2)", "series": ["Capture at the levels of Ga_Si–Mg_Si in α-quartz SiO₂", "Capture at the (-1/-2) level of Ga_Si in α-quartz SiO₂, alone and with a neighbouring defect", "Capture at the (-1/-2) level of Mg_Si in α-quartz SiO₂, alone and with a neighbouring defect"], "method": "Every value is calculated by DFT, and not measured, in our plane-wave PAW DFT code. Each is under its method's name: the screened hybrid HSE06; DD-r²SCAN, which is r²SCAN with a share of 1/ε∞ = 0.417 of unscreened exact exchange; the middle-range hybrid HISS; or plain r²SCAN, whose gap is too narrow. The cell has 144 sites, on r²SCAN's lattice, with one mean-value k-point and smooth cutoffs centred on 510 eV (HSE06 and HISS) and 540 eV (DD-r²SCAN and r²SCAN). Each charge's start came from a search of many sites, shapes and spins in r²SCAN and HSE06, on an earlier build. HSE06 relaxed those starts. To find two states that a downhill path joins, one charge's structure is then given the other charge and relaxed. Each method relaxed both states at those spins, and followed each along the line through the minima, with closed shells kept unpolarised. Lower electronic states were searched for at both minima's structures, and not at the other points. The points take a looser SCF tolerance than the default, which moved a test's energy by under 0.2 meV. Where the carrier leaves its orbital on the defect, the difference of the two curves is extended as a straight line. Levels have Kumagai and Oba's correction (Phys. Rev. B 89, 195205), and count from that method's own band edges. The ions beyond the cell are added, as a second vibration that a point charge displaces, to the relaxation energies, Huang–Rhys factors, light, barriers and cross-sections. Cross-sections follow Alkauskas, Yan and Van de Walle (Phys. Rev. B 90, 075202), on each method's anharmonic curves. All take HSE06's electron–phonon coupling with the bands within 26 meV of the edge, uncorrected for the cell's charge, and a point charge's Sommerfeld factor at HSE06's harmonic mean mass. That analysis is by our own code. There is no spin–orbit coupling, dispersion term, vibrational entropy or narrowing of the gap by vibrations.", "lab_check": {"result": "This kind missed most of the marks that were set before it was compared with measurements. Only its levels passed. The figures are HSE06's, mostly for Si, Ge and GaN, and no gate oxide or silicon nitride was checked.", "levels": "Passed in HSE06 and DD-r²SCAN, and missed in the other two. 55 of 57 were found, and missed by 0.13 eV on average (10% of the gap), and by up to 0.67. DD-r²SCAN's missed by 0.13, HISS's by 0.18 and r²SCAN's by 0.28. Differences within a host missed by 0.14 eV, which is 90% of their mean size, though those over 0.2 eV had the right sign in 93% of pairs. The only three in oxides (Ga₂O₃ and ZnO) were all about 0.4 eV too shallow (34 to 71% of their depth). HSE06's gaps of GaN and AlN are 8% too narrow, and the other hybrids' 5 to 16% too wide. Oxides' gaps may be further off.", "relaxation_energies": "Missed. 20 were too large by 0.17 eV on average (53% of the measured mean), as an offset and not a factor, and the other hybrids' were larger still. In GaN about 0.07 eV of that comes from how the measured ones are defined. Changes within a host were good to 28%, and those over 0.1 eV had the right sign in 96% of pairs. Ten phonon energies were 37% too low, largely as they leave out the ions beyond the cell.", "light": "Missed. All 16 energies were too low, by 0.45 eV on average (17%; DD-r²SCAN's missed by 12% and HISS's by 11%) and by up to 1.3 in ZnO, though changes over 0.2 eV within a host all had the right sign. Ten widths in GaN were within 11% on average, but their order was unreliable.", "cross_sections": "Missed badly. 30 of 44 got a value. The 16 that release under three times their relaxation energy were off by a median factor of 10, and by up to 10⁵. The other 14 were off by a median factor of about 6,000, and by up to 10¹⁰ or more, nearly all too low, as were all 7 at attractive centres.", "barriers": "Missed. The cross-sections' own had a value for only 11, which missed by 0.02 eV on average, or as much as their size. Of the 16 classical barriers on the curves, 8 were under 0.1 eV, and the rest were 0.12 to 2.3 eV. So a high barrier or a small cross-section here doesn't show that the real capture is slow."}, "known_error": "A random sample, of 69 levels of 25 defects, was repeated in HSE06 in a cell about twice as large, at one k-point. In gaps over 2 eV the levels moved by 0.3% of the gap on average, the relaxation energies by 1.5% of their mean and the barriers by 5% of theirs. In narrower gaps those were 1.3%, 7% and 27%, the last mostly in a few cases. Cross-sections typically moved under twofold, but at worst by over 10⁵ (in Ge). By the later, fuller set of those repeats, about one in nine distances between the minima, and one in seven Huang–Rhys factors, moved by 10% or more. Searching 26 crossings in all coordinates changed their barriers by about 20% of their mean, and lowered 5 by over 0.1 eV. In a small cell, VASP's HSE06 repeated 172 sums of the two relaxation energies to 0.3% of their mean in the wider gaps, and to 0.5% in the narrower. In one more it ended in another electronic state, and was 55% higher. A barrier that rests on an extended curve is rough. Searching 61 defects again, with three times the random moves, found a lower state at 7 of their 183 stable charges (4%).", "definitions": "Q is the mass-weighted distance along the straight line from the higher charge's minimum (x = 0) to the lower's (x = 1). A charge's relaxation energy is its energy at the other's structure above its own minimum. Its phonon energy is from the cell's curvature along Q about that minimum, and its Huang–Rhys factor counts the phonons in its relaxation. A barrier on the curves is the least classical energy at which the two states meet, with the carrier at its band's edge. Tunnelling or a crossing off the line can make a real activation energy far lower, and a repulsive centre's field adds to it. Marcus's is (released − λ)²/4λ, for the mean relaxation energy λ, where the two are within twofold. A capture is inverted if it releases more than the final charge's relaxation energy. Light's energies are vertical ones, between the level and that band's edge. They're given where they lie in the gap and both charges keep the carrier on the defect, and don't show that it glows. A width is at half height, for a Gaussian. It takes one vibration along the line for all those in the cell, and so is narrower than they would give wherever soft and stiff ones both take part. A cross-section is for direct capture by many phonons alone, into one final structure, and is the coefficient over √(3kT/m), with the density-of-states mass. It leaves out capture through excited or hydrogen-like states, other vibrations, Auger capture and light, so a real one can be far larger. The carrier is taken to be in its band, though many oxides trap holes by themselves. A host's atom between the sites, with an empty site beside it, has sometimes just swung aside by about 1 Å, with its bonds whole. A small v is a vacancy.", "notes_with_values_in_HSE06_unless_they_name_another_method": ["Some of these results are doubtful; see the notes after them."], "band_gap_eV": {"HSE06": 7.82, "DD-r²SCAN": 10.58, "HISS": 8.97, "r²SCAN": 6.61}, "level_above_valence_band_eV": {"HSE06": 3.49, "DD-r²SCAN": 4.83, "HISS": 4.07, "r²SCAN": 2.47}, "distance_between_the_minima_u½Å": {"HSE06": 9.42, "DD-r²SCAN": 9.6, "HISS": 9.66, "r²SCAN": 9.09}, "longest_move_of_an_atom_Å": {"HSE06": 0.93, "DD-r²SCAN": 0.95, "HISS": 0.93, "r²SCAN": 0.9}, "part_of_each_relaxation_energy_from_ions_beyond_the_cell_eV": 0.33, "states": [{"charge": -1, "net_spin_μB": 0, "structure_in_HSE06": "One Mg lies 0.63 Å from a 4-fold site of Si, with 4 O at 1.80 to 2.02 Å. One Ga lies 0.38 Å from a 4-fold site of Si, with 4 O at 1.76 to 1.97 Å. Those two atoms are 3.14 Å apart. Of the host's other atoms, these have drawn together: O–O from 2.65 to 1.47 Å.", "relaxation_energy_eV": {"HSE06": 3.04, "DD-r²SCAN": 4.17, "HISS": 3.92, "r²SCAN": 1.92}, "phonon_energy_meV": {"HSE06": 58, "DD-r²SCAN": 61, "HISS": 62, "r²SCAN": 52}, "Huang_Rhys_factor": {"HSE06": 49.0, "DD-r²SCAN": 66.0, "HISS": 60.0, "r²SCAN": 33.0}}, {"charge": -2, "net_spin_μB": 1, "structure_in_HSE06": "One Mg lies on a 4-fold site of Si, with 4 O at 1.86 to 1.99 Å. One Ga lies on a 4-fold site of Si, with 4 O at 1.78 to 1.86 Å. Those two atoms are 3.33 Å apart.", "relaxation_energy_eV": {"HSE06": 5.02, "DD-r²SCAN": 5.8, "HISS": 5.68, "r²SCAN": 4.59}, "phonon_energy_meV": {"HSE06": 19, "DD-r²SCAN": 19, "HISS": 19, "r²SCAN": 18}, "Huang_Rhys_factor": {"HSE06": 250.0, "DD-r²SCAN": 290.0, "HISS": 280.0, "r²SCAN": 240.0}}], "electron_capture": {"reaction": "Ga_Si–Mg_Si(-1) + e⁻ → Ga_Si–Mg_Si(-2)", "centre": "repulsive", "energy_released_eV": {"HSE06": 4.33, "DD-r²SCAN": 5.75, "HISS": 4.91, "r²SCAN": 4.14}, "barrier_on_the_curves_eV": {"HSE06": 0.03, "DD-r²SCAN": 0.0, "HISS": 0.04, "r²SCAN": 0.01}, "Marcus's_barrier_eV": {"HSE06": 0.01, "DD-r²SCAN": 0.03, "HISS": 0.0}, "absorbed_light_that_frees_the_carrier_eV": {"HSE06": 7.38, "DD-r²SCAN": 9.92, "HISS": 8.83, "r²SCAN": 6.05}, "doubts_on_the_cross_section": "In HSE06 and HISS the curves cross close to the minimum at which the coupling was taken, where a coupling that is linear in the move vanishes, so the cross-section may be off tenfold or more, mostly by being too small. A point charge overstates the repulsion of so heavy or weakly screened a carrier.", "direct_multiphonon_cross_section_at_300_K_cm²": {"HSE06": 9e-20, "HISS": 7.8e-20}, "its_range_among_the_hybrids_in_decades": 0.1, "in_HSE06": {"coupling_eV_per_u½Å": 0.28, "coupling_taken_at": "Ga_Si–Mg_Si(-1)", "Sommerfeld_factor_at_300_K": 3.5e-05, "coefficient_at_300_K_cm³_per_s": 1.5e-12, "cross_section_cm²": {"150 K": 3.3e-21, "450 K": 4.4e-19}, "its_activation_energy_near_300_K_eV": 0.11}}, "hole_capture": {"reaction": "Ga_Si–Mg_Si(-2) + h⁺ → Ga_Si–Mg_Si(-1)", "centre": "attractive", "energy_released_eV": {"HSE06": 3.49, "DD-r²SCAN": 4.83, "HISS": 4.07, "r²SCAN": 2.47}, "barrier_on_the_curves_eV": {"DD-r²SCAN": "not found, as the level stops moving", "HISS": 0.01, "r²SCAN": "not found, as the level stops moving"}, "Marcus's_barrier_eV": {"HSE06": 0.02, "DD-r²SCAN": 0.0, "HISS": 0.03}, "emitted_light_eV": {"HSE06": 0.45, "DD-r²SCAN": 0.67, "HISS": 0.15, "r²SCAN": 0.55}, "doubts_on_the_cross_section": "A value over 1.0e-14 cm² passes what s-wave scattering allows at 300 K, so it only shows that the capture is very fast.", "direct_multiphonon_cross_section_at_300_K_cm²": {"HSE06": 1.2e-12, "HISS": 7.4e-12}, "its_range_among_the_hybrids_in_decades": 0.8, "in_HSE06": {"coupling_eV_per_u½Å": 0.013, "coupling_taken_at": "Ga_Si–Mg_Si(-1)", "Sommerfeld_factor_at_300_K": 130.0, "coefficient_at_300_K_cm³_per_s": 7.1e-06, "cross_section_cm²": {"150 K": 1.9e-12, "450 K": 9.3e-13}, "its_activation_energy_near_300_K_eV": -0.02}}, "agreement_between_methods": {"the_level_lies": {"in the gap's lower half": "HSE06, DD-r²SCAN, HISS and r²SCAN"}, "the_lower_barrier_on_the_curves_is": {"the electron's": "HSE06", "neither, within 0.05 eV or both too high": "HISS"}, "the_electron's_capture_is": {"not inverted": "HSE06, DD-r²SCAN, HISS and r²SCAN"}, "the_hole's_capture_is": {"inverted": "HSE06, DD-r²SCAN, HISS and r²SCAN"}, "range_of_λ_among_the_hybrids_as_percent_of_its_mean": 21}, "atoms_in_HSE06": {"orbital_that_takes_the_carrier": "By Löwdin's projections at x = 0.5 and one k-point, which can make like atoms differ, it has 50% on O6 (mostly p) and 30% on O7 (mostly p), and 1% on the half of the atoms that is furthest from the defect.", "bonds_and_near_distances_that_change_most_Å_from_-1_to_-2": ["O7–O6 1.474 → 3.033", "O7–Mg1 2.024 → 1.863", "Si1–O7 1.668 → 1.547", "O6–Ga1 1.969 → 1.861", "O3–Mg1 1.801 → 1.868", "O8–Si1 1.586 → 1.638"], "columns": "atom | place at x = 0, in Å from the defect's middle | move to x = 1, in Å | moments at x = 0 and 1, in μB | Bader charges likewise", "nearest_atoms": ["Mg1 | -1.32 0.55 -0.65 | 0.02 -0.40 -0.39 | 0.00 0.02 | 1.76 1.75", "Ga1 | 1.32 -0.55 0.65 | 0.08 0.24 0.23 | 0.00 0.03 | 2.03 2.04", "O1 | 0.51 -1.97 1.30 | 0.07 0.14 0.04 | 0.00 0.00 | -1.52 -1.53", "O2 | 3.01 -0.73 0.15 | 0.04 0.14 0.10 | 0.00 0.01 | -1.52 -1.54", "O3 | -1.77 1.90 -1.75 | -0.04 -0.03 0.18 | 0.00 0.00 | -1.67 -1.66", "O4 | 1.18 0.90 1.74 | 0.10 -0.01 0.47 | 0.00 0.01 | -1.54 -1.53", "O5 | -2.23 -0.42 0.60 | 0.03 -0.09 -0.14 | 0.00 0.00 | -1.66 -1.66", "O6 | 0.45 -0.21 -1.09 | 0.15 0.75 0.52 | 0.00 0.90 | -0.71 -0.77", "O7 | -0.62 -1.03 -1.69 | -0.56 -0.05 -0.73 | 0.00 0.02 | -0.92 -1.65", "O8 | 0.98 -2.99 -1.69 | -0.28 0.15 0.04 | 0.00 0.00 | -1.67 -1.68", "Si1 | 0.02 -2.21 -2.69 | -0.27 -0.03 -0.16 | 0.00 0.00 | 3.34 3.33"]}, "curves_in_HSE06": {"columns": "x | Q in u½Å | the cell's energy in eV above its own minimum, of Ga_Si–Mg_Si(-1) | of Ga_Si–Mg_Si(-2). Brackets mark a point that the curve leaves out, as one charge's electrons are changing their state there or before it, and a dash one that wasn't obtained.", "points": ["-0.23 | -2.12 | 2.652 | –", "-0.18 | -1.67 | 1.443 | –", "-0.12 | -1.18 | 0.625 | –", "-0.09 | -0.83 | 0.280 | (5.718)", "0.00 | 0.00 | 0.000 | 4.687", "0.12 | 1.18 | 0.338 | 2.746", "0.25 | 2.36 | 1.000 | 1.595", "0.38 | 3.53 | 1.670 | 0.982", "0.50 | 4.71 | 2.165 | 0.629", "0.62 | 5.89 | 2.451 | 0.386", "0.75 | 7.07 | 2.569 | 0.194", "0.88 | 8.25 | 2.628 | 0.055", "1.00 | 9.42 | 2.709 | 0.000", "1.21 | 11.37 | 3.023 | 0.180", "1.37 | 12.93 | 3.497 | 0.612", "1.55 | 14.65 | (4.254) | 1.406", "1.74 | 16.44 | – | 2.611"]}, "host_crystal": {"primitive_cell_Å": ["4.9192 0.0000 0.0000", "-2.4596 4.2602 0.0000", "0.0000 0.0000 5.4160"], "supercell_matrix": [[-2, 1, 0], [-2, -3, 0], [2, 1, 2]], "nearest_image_Å": 13, "means_over_directions_in_r²SCAN": {"optical_permittivity": 2.4, "static_permittivity": 4.5, "mean_longitudinal_optical_phonon_meV": 124}, "masses_of_one_band_and_valley_in_HSE06": {"electron": {"density_of_states": 0.49, "harmonic_mean": 0.49}, "hole": {"density_of_states": 4.2, "harmonic_mean": 3.0}}}, "notes_on_the_results": {"notes_with_values_in_HSE06_unless_they_name_another_method": ["At the other charge's structure Ga_Si–Mg_Si(-1) has a lower electronic state than the one whose values are given: by 1.39 eV in HSE06 (net spin 2 μB), 2.37 eV in DD-r²SCAN (net spin 2 μB), 1.90 eV in HISS (net spin 0 μB) and 0.90 eV in r²SCAN (net spin 2 μB).", "This Ga_Si–Mg_Si(-2) lies 0.03 eV above the lowest that was found at that charge. The level between the two charges' lowest states is at 3.45 eV from the valence band's edge.", "In the search for starts this pair at -2 lay above its separated parts at every Fermi level, so there it isn't bound, and would last only while they can't move.", "In HSE06, DD-r²SCAN, HISS and r²SCAN an atom moves by over 0.6 Å, so one straight vibration describes the change only roughly.", "In DD-r²SCAN and r²SCAN the level stops moving along the line before it reaches the valence band. An excited state, which an extended curve may follow, or other motions could still take it there, so this doesn't show that holes are captured slowly.", "A level that involves a strongly relaxed state can depend on the cell. "]}, "run_times": ["HSE06 relaxation and search for lower electronic states in our DFT code, 3 runs (144 atoms): 18 to 34 s each on one H100.", "HSE06 in our DFT code: both charges' relaxations, the points of both curves, and the searches for lower electronic states (144 atoms): 176 s on one H100.", "HSE06 relaxation of the perfect supercell, and band edges in the primitive cell, in our DFT code (144 atoms): 15 s on one H200.", "HSE06 electron–phonon couplings with the band edges in our DFT code (144 atoms): 57 s on one H100.", "DD-r²SCAN in our DFT code: both charges' relaxations, the points of both curves, and the searches for lower electronic states (144 atoms): 425 s on one H100.", "DD-r²SCAN relaxation of the perfect supercell, and band edges in the primitive cell, in our DFT code (144 atoms): 14 s on one H200.", "HISS in our DFT code: both charges' relaxations, the points of both curves, and the searches for lower electronic states (144 atoms): 279 s on one H100.", "HISS relaxation of the perfect supercell, and band edges in the primitive cell, in our DFT code (144 atoms): 24 s on one H200.", "r²SCAN in our DFT code: both charges' relaxations, the points of both curves, and the searches for lower electronic states (144 atoms): 888 s on 32 vCPUs (AMD EPYC 9755).", "r²SCAN relaxation of the perfect supercell, and band edges in the primitive cell, in our DFT code (144 atoms): 10 s on 32 vCPUs (AMD EPYC)."]}